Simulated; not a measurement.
{"material": "amorphous InGaZnO₄", "defect": "Ta in place of In", "method": "These results are calculated by density functional theory, in the hybrid HSE06 unless a key names another functional. The film is modelled by 6 periodic cells, with no surface, which were chosen from 8 for a low energy and a wide gap. First the learned potential PET-MAD-S 1.6 quenched them from the melt at about 60 K/ps, with springs to keep hot anions from pairing. r²SCAN then aged each by keeping whichever of over 100 local disturbances lowered it, and r²SCAN+rVV10 relaxed it to zero stress. Plain r²SCAN then relaxed its atoms once more. Each site is a random In atom of a cell. The film only relaxes about the defect, and isn't melted or annealed with it, so an impurity that was there during growth may be bonded otherwise. Our plane-wave PAW DFT code relaxed each charge at fixed volume and spin, first in r²SCAN (500 eV) from distorted starts and from the neighbouring charges' structures, and then in HSE06 (450 eV) from the best of those, at the k-point (¼, ¼, ¼), with Γ too for the band edges. Spin–orbit coupling and zero-point motion are left out. Charged cells have Kumagai and Oba's correction, and vertical levels that of Gake et al., both in our own code, with the film's dielectric constants from perturbation theory in r²SCAN, at Γ in one to three of its cells.", "known_error": "In our tests, mostly on vacancies, H and main-group guests in oxides and nitrides, a site's thermodynamic level in HSE06 moved by 0.05 eV in VASP at the same structures (root mean square), by 0.2 in a cell four times as large, and by 0.2 with 60% more starts, which moved a mean of six sites by 0.1. Most hardly moved, and a few by 1 eV or more. Those starts moved HSE06's vertical levels by 0.4 eV, and formation energies in both HSE06 and r²SCAN by 0.2, apart from two sites in Si₃N₄. Where we compared them, HSE06's gaps of such cells lay from about 1.5 eV under measured ones (SiO₂ and AlN) to about 1 over (Nb₂O₅), so whether a level near an edge is in a real film's gap isn't settled.", "check_against_measurements": "In HSE06, eleven vertical levels in amorphous oxides were 0.9 eV from measured absorption, photoemission and detrapping energies (root mean square), which misses our bar of 0.6, though an absorption also has the attraction that these leave out. The error in a change was 1.2 eV, against 2.1 for predicting none. HSE06's thermodynamic levels in two silicate glasses failed against redox potentials in melts: under 80% of pairs were in order, and changes were worse than predicting none. A melt compensates each charge and these cells don't, and the errors follow the defect's charge, by about 1 eV for each unit.", "definitions": "A level is the Fermi level at which two relaxed charges are equal in energy, whatever barrier lies between them. A vertical level keeps the atoms of its first charge, and has no attraction between electron and hole. Each method's edges are its own highest filled and lowest empty levels of the same cell with nothing added. They can be tail states, and they and the film's own traps can lie on the miscoordinated atoms that a fast quench leaves. U is the level at which a charge gains an electron less that at which it loses one. It is given only at sites where every carrier is on or beside the defect, and the spin on the Ta changes in both steps with no bond between anions made or broken, so its mean needn't be the difference of the mean levels. A carrier counts as spread if under about half of it lies in a sphere of 15 atoms' volume. So small a cell can't hold a shallow, hydrogen-like state. A state with no unpaired electron is spin-restricted. Each method has its own state of each charge, which is the lowest that it found, except that one with a spread carrier has to be 0.7 eV lower to count, and one with a carrier trapped elsewhere 0.5 eV. Charges that weren't tried can be lower, as the film itself can trap further carriers. A bond is any contact within 0.45 Å of the covalent radii's sum that no third atom bridges at over 80°. Formation energies have the Fermi level at the method's own valence edge, and exchange atoms with bcc Ta and tetragonal In. They leave out what the glass itself gained, where undoing the defect shows a gain. If the Ta held all the change, its formal valence would be the charge plus 3. An atom's spin or share is that in its Voronoi cell.", "charges_tried": ["+2", "+1", "0", "−1"], "site": "3 of 6", "place_angstrom": [10.52, 3.91, 1.05], "bonds_of_the_In_that_was_there_in_r2scan": "O at 2.08, O at 2.15, O at 2.17, O at 2.18, O at 2.25, O at 2.27 Å", "the_host_cells_atoms_by_number_of_bonds_in_r2scan": {"Ga": {"4": 9, "5": 6}, "In": {"5": 5, "6": 10}, "O": {"3": 24, "4": 36}, "Zn": {"4": 10, "5": 5}}, "structure_before_relaxing_made_from_the_r2scan_host": {"lattice_angstrom": [[11.193, -0.262, -0.136], [-0.263, 10.803, -0.078], [-0.131, -0.079, 10.673]], "positions_angstrom": {"Ga1": [0.13, 7.38, 0.63], "Ga2": [2.57, 9.74, 6.59], "Ga3": [3.86, 1.04, 4.49], "Ga4": [5.54, 6.13, 0.78], "Ga5": [6.96, 1.76, 7.5], "Ga6": [9.32, 9.32, 11.38], "Ga7": [7.17, 3.53, 2.09], "Ga8": [4.3, 9.15, 3.38], "Ga9": [9.48, 0.46, 6.67], "Ga10": [1.56, 3.1, 3.45], "Ga11": [9.74, 8.74, 3.86], "Ga12": [3.21, 8.13, 0.65], "Ga13": [6.94, 7.1, 3.56], "Ga14": [5.36, 2.3, 10.32], "Ga15": [8.97, 8.47, 6.85], "In16": [2.09, 1.77, 6.79], "In17": [7.76, 2.2, 4.61], "In18": [4.68, 3.79, 7.03], "In19": [1.55, 6.71, 3.29], "In20": [4.29, 6.9, 5.77], "In21": [4.56, 4.21, 3.6], "In22": [0.8, 10.43, 9.0], "In23": [10.08, 5.67, 8.34], "In24": [3.47, 1.12, 1.37], "In25": [7.38, 5.16, 6.05], "In26": [1.71, 4.87, 6.41], "In27": [4.36, 10.01, 8.98], "In28": [6.05, 9.75, 5.97], "In29": [10.47, 2.58, 8.89], "O30": [6.67, 5.79, 10.16], "O31": [5.87, 8.57, 9.52], "O32": [6.16, 5.68, 4.44], "O33": [0.9, 1.2, 2.87], "O34": [2.98, 0.22, 8.07], "O35": [9.38, 7.53, 10.98], "O36": [10.04, 7.03, 6.79], "O37": [8.85, 4.21, 4.88], "O38": [2.71, 8.86, 9.72], "O39": [5.22, -0.16, 4.45], "O40": [5.42, 5.82, 7.2], "O41": [2.51, 4.77, 2.8], "O42": [8.6, 4.72, 1.95], "O43": [3.66, 4.84, 5.39], "O44": [9.15, 9.92, 8.02], "O45": [8.77, 7.16, 3.83], "O46": [5.62, 4.69, 1.85], "O47": [3.22, 7.77, 4.12], "O48": [0.42, 6.83, 9.6], "O49": [-0.2, 3.56, 3.12], "O50": [3.35, 2.34, 3.22], "O51": [8.77, 1.85, 7.92], "O52": [-0.13, 6.12, 1.99], "O53": [9.45, 4.27, 9.84], "O54": [0.45, 5.91, 4.91], "O55": [8.03, 5.49, 7.95], "O56": [7.86, 10.2, 0.2], "O57": [9.86, 1.55, 5.19], "O58": [4.2, 8.91, 6.79], "O59": [9.37, 9.59, 5.44], "O60": [5.9, 2.95, 8.68], "O61": [3.92, 3.08, 0.32], "O62": [7.15, 2.77, 0.35], "O63": [11.04, 4.04, 7.35], "O64": [5.83, 8.32, 4.36], "O65": [7.58, 0.6, 5.98], "O66": [0.3, 1.29, 7.91], "O67": [6.65, 3.17, 6.26], "O68": [9.58, 9.92, 2.47], "O69": [3.78, 6.37, 0.36], "O70": [10.19, 1.86, 0.18], "O71": [6.25, 0.13, 8.1], "O72": [2.97, 10.47, 2.74], "O73": [1.63, 8.0, 1.54], "O74": [8.46, 1.89, 2.61], "O75": [1.28, 3.08, 5.32], "O76": [-0.26, 9.97, 10.75], "O77": [1.03, 9.05, 7.35], "O78": [1.89, 1.07, 10.51], "O79": [2.33, 6.77, 6.89], "O80": [4.07, 2.02, 6.03], "O81": [2.71, 3.54, 7.93], "O82": [0.37, 8.59, 4.12], "O83": [4.63, 8.82, 1.57], "O84": [7.16, 8.22, 7.02], "O85": [6.14, 2.79, 3.45], "O86": [6.78, 7.31, 1.72], "O87": [5.08, 0.62, 0.07], "O88": [1.14, 3.99, 0.0], "O89": [2.34, 0.1, 5.33], "Zn90": [9.83, 5.36, 3.58], "Zn91": [2.28, 2.82, 9.67], "Zn92": [7.39, 9.79, 8.87], "Zn93": [10.49, 3.36, 5.53], "Zn94": [0.44, 1.03, 1.0], "Zn95": [2.74, 4.76, 0.84], "Zn96": [8.29, 6.26, 0.84], "Zn97": [6.44, 6.92, 8.48], "Zn98": [6.34, 9.05, 0.74], "Zn99": [7.48, 4.16, 9.4], "Zn100": [1.2, 10.24, 3.52], "Zn101": [8.39, 1.27, 0.77], "Zn102": [10.22, 1.29, 3.25], "Zn103": [0.48, 7.66, 5.94], "Zn104": [1.86, 7.53, 8.55], "Ta105": [10.52, 3.91, 1.05]}}, "gap_in_hse06_ev": 2.7, "gap_in_r2scan_ev": 1.5, "levels": [{"charges": "+2/+1", "above_valence_edge_in_hse06_ev": null, "below_conduction_edge_in_hse06_ev": null, "notes_on_hse06": ["Here there is no value, as a carrier is spread over the cell at charge +1."]}, {"charges": "+1/0", "above_valence_edge_in_hse06_ev": null, "below_conduction_edge_in_hse06_ev": null, "notes_on_hse06": ["Here there is no value, as a carrier is spread over the cell at charge +1."]}, {"charges": "0/−1", "above_valence_edge_in_hse06_ev": null, "below_conduction_edge_in_hse06_ev": null, "notes_on_hse06": ["Here there is no value, as a carrier is spread over the cell at charge −1."]}, {"charges": "+2/0", "above_valence_edge_in_hse06_ev": 2.95, "below_conduction_edge_in_hse06_ev": -0.25, "above_valence_edge_in_r2scan_ev": 2.02, "notes_on_hse06": ["Here it lies above the conduction edge, so charge 0 is at best metastable.", "Here a carrier lies mainly on the film's atoms beyond the defect's first neighbours at charge 0, in a trap that the film has anyway or that the defect made."]}], "states_in_hse06": [{"charge": "+2", "unpaired_electrons": 0, "lowest_of_the_charges_tried_at_fermi_levels": "throughout the gap", "formation_energy_in_r2scan_ev": -7.16, "correction_included_in_hse06_ev": 0.68, "bonds_of_the_added_Ta": "O at 1.86, O at 1.91, O at 1.93, O at 2.05, O at 2.14, O at 2.21 Å", "unpaired_electrons_tried_in_either_method": [0], "starts": {"HSE06": 1, "r²SCAN": 7}, "largest_force_ev_per_angstrom": 0.019, "relaxed_positions_of_atoms_that_moved_over_0.15_angstrom": {"Ga9": [9.29, 0.36, 6.56], "In29": [10.35, 2.51, 8.81], "O42": [8.77, 4.65, 1.85], "O49": [-0.11, 3.56, 2.81], "O52": [-0.05, 6.02, 1.73], "O59": [9.22, 9.51, 5.37], "O66": [0.46, 1.4, 8.09], "O70": [10.24, 2.02, 0.24], "O88": [1.15, 4.05, 0.19], "Zn93": [10.42, 3.25, 5.62], "Zn95": [2.95, 4.74, 0.93], "Zn102": [10.13, 1.03, 3.28], "Ta105": [10.68, 3.98, 0.98]}}, {"charge": "+1", "unpaired_electrons": 1, "carriers": "some spread over the cell", "bonds_of_the_added_Ta": "O at 1.87, O at 1.91, O at 1.93, O at 2.04, O at 2.15, O at 2.21 Å", "atoms_with_most_spin": [{"atom": "In29", "spin": 0.04, "from_the_added_atom_angstrom": 3.2, "bonds": "O at 2.04, O at 2.10, O at 2.19, O at 2.19, O at 2.25 Å"}], "unpaired_electrons_tried_in_either_method": [1], "starts": {"HSE06": 2, "r²SCAN": 9}, "largest_force_ev_per_angstrom": 0.015, "relaxed_positions_of_atoms_that_moved_over_0.15_angstrom": {"Ga1": [0.18, 7.47, 0.52], "Ga9": [9.35, 0.38, 6.6], "O42": [8.77, 4.66, 1.86], "O49": [-0.12, 3.57, 2.81], "O52": [-0.06, 6.03, 1.73], "O70": [10.24, 2.03, 0.24], "O88": [1.16, 4.07, 0.21], "Zn95": [2.96, 4.75, 0.94], "Zn102": [10.13, 1.04, 3.28], "Ta105": [10.69, 4.0, 0.98]}}, {"charge": "0", "unpaired_electrons": 0, "carriers": "some trapped elsewhere in the film", "formation_energy_in_r2scan_ev": -3.12, "bonds_of_the_added_Ta": "O at 1.88, O at 1.93, O at 1.97, O at 2.00, O at 2.05, O at 2.23 Å", "shortest_new_or_shortened_unbridged_contacts_between_the_films_cations": ["In29–Zn91 at 2.69 Å"], "trapped_pairs": [{"what": "a pair of electrons", "mainly_on": [{"atom": "In29", "share": 0.28, "from_the_added_atom_angstrom": 3.4, "bonds": "O at 2.08, O at 2.26, O at 2.27, Zn at 2.69 Å"}, {"atom": "Zn91", "share": 0.11, "from_the_added_atom_angstrom": 3.7, "bonds": "O at 2.01, O at 2.02, O at 2.08, O at 2.13, In at 2.69 Å"}]}], "other_minima": [{"uncorrected_energy_over_this_in_hse06_ev": 0.82, "unpaired_electrons": 2, "carriers": "some away from the defect"}], "unpaired_electrons_tried_in_either_method": [0, 2], "starts": {"HSE06": 5, "r²SCAN": 13}, "largest_force_ev_per_angstrom": 0.017, "relaxed_positions_of_atoms_that_moved_over_0.15_angstrom": {"In29": [10.68, 2.39, 8.67], "O53": [9.47, 4.62, 10.18], "O55": [8.08, 5.33, 7.97], "O63": [11.02, 4.1, 7.21], "O64": [5.95, 8.46, 4.24], "O66": [0.21, 0.97, 7.48], "O70": [10.1, 2.14, 0.52], "O76": [-0.37, 10.17, 10.64], "O84": [7.11, 8.09, 6.93], "O88": [1.13, 4.13, 0.49], "Zn91": [2.02, 2.9, 9.69], "Zn95": [2.97, 4.75, 0.99], "Zn102": [10.12, 1.15, 3.23]}}, {"charge": "−1", "unpaired_electrons": 1, "carriers": "some spread over the cell", "bonds_of_the_added_Ta": "O at 1.88, O at 1.93, O at 1.96, O at 2.00, O at 2.05, O at 2.22 Å", "shortest_new_or_shortened_unbridged_contacts_between_the_films_cations": ["In29–Zn91 at 2.67 Å"], "atoms_with_most_spin": [{"atom": "In29", "spin": 0.04, "from_the_added_atom_angstrom": 3.4, "bonds": "O at 2.08, O at 2.27, O at 2.28, Zn at 2.67 Å"}], "unpaired_electrons_tried_in_either_method": [1, 3], "starts": {"HSE06": 2, "r²SCAN": 10}, "largest_force_ev_per_angstrom": 0.011, "relaxed_positions_of_atoms_that_moved_over_0.15_angstrom": {"In29": [10.69, 2.38, 8.67], "O32": [6.11, 5.82, 4.51], "O53": [9.47, 4.61, 10.19], "O55": [8.09, 5.32, 7.97], "O63": [11.01, 4.09, 7.2], "O64": [6.04, 8.55, 4.16], "O66": [0.2, 0.95, 7.48], "O70": [10.1, 2.14, 0.55], "O76": [-0.38, 10.18, 10.65], "O84": [7.11, 8.05, 6.9], "O88": [1.12, 4.13, 0.51], "Zn91": [2.0, 2.89, 9.7], "Zn95": [2.97, 4.75, 0.99], "Zn102": [10.12, 1.14, 3.23]}}]}